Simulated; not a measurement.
{"formula": "CaSb2O4", "space_group": "C2/m", "property": "electric field gradients and quadrupole couplings", "method": {"name": "r²SCAN+rVV10", "program": "dft", "known_error": "In our tests on 74 crystals, 83 quadrupole couplings of various elements lay typically 10% from the measured ones, and within 25% four times in five, though small ones can be far off."}, "notes": ["The gradients are for atoms at rest. Vzz is the tensor's principal value of largest size. A coupling is the size of eQVzz/h, for the isotope's tabulated quadrupole moment Q (Stone, IAEA, INDC(NDS)-0833, 2021). A site's number counts its element's sites in the structure's order.", "Spin–orbit coupling is left out, which can move the gradients at and beside Sb. In our tests it moved some heavy elements' by next to nothing, and Bi's in Bi₂Se₃ by over half.", "The remaining notes are on the crystal's structure and ground state.", "The gap in r²SCAN+rVV10 is typically 20 to 30% too narrow, by our tests."], "caution": "The crystal's structure or ground state is in some doubt; see the notes after the results.", "values": {"sites": {"Ca": {"Vzz_1e21_V_per_m2": 3.23, "asymmetry": 0.5, "isotope": "43Ca", "quadrupole_coupling_size_MHz": 3.18, "highest_NQR_line_MHz": 0.664}, "Sb1": {"Vzz_1e21_V_per_m2": -43.4, "asymmetry": 0.26, "Vzz_axis": "at 35° to its shortest bond (to O)", "isotope": "121Sb", "quadrupole_coupling_size_MHz": 570, "highest_NQR_line_MHz": 169}, "Sb2": {"Vzz_1e21_V_per_m2": -41.7, "asymmetry": 0.4, "Vzz_axis": "at 36° to its shortest bond (to O)", "isotope": "121Sb", "quadrupole_coupling_size_MHz": 547, "highest_NQR_line_MHz": 159}, "O1": {"Vzz_1e21_V_per_m2": -6.22, "asymmetry": 0.41, "isotope": "17O", "quadrupole_coupling_size_MHz": 3.85, "highest_NQR_line_MHz": 1.12}, "O2": {"Vzz_1e21_V_per_m2": 7.94, "asymmetry": 0.16, "isotope": "17O", "quadrupole_coupling_size_MHz": 4.91, "highest_NQR_line_MHz": 1.47}, "O3": {"Vzz_1e21_V_per_m2": 7.47, "asymmetry": 0.04, "isotope": "17O", "quadrupole_coupling_size_MHz": 4.62, "highest_NQR_line_MHz": 1.39}, "O4": {"Vzz_1e21_V_per_m2": -7.18, "asymmetry": 0.37, "isotope": "17O", "quadrupole_coupling_size_MHz": 4.44, "highest_NQR_line_MHz": 1.3}}}, "structure": {"cell": {"a": 18.975, "b": 4.083, "c": 5.958, "beta": 96.84}, "sites": [["Ca", "4i", 0.2413, 0, 0.2537], ["Sb", "4i", 0.0986, 0, 0.8411], ["Sb", "4i", 0.4127, 0, 0.708], ["O", "4i", 0.1007, 0, 0.1866], ["O", "4i", 0.2, 0, 0.8623], ["O", "4i", 0.3137, 0, 0.5929], ["O", "4i", 0.4046, 0, 0.0474]], "relaxed_in": "r²SCAN+rVV10", "starting_structure": "a guess, made by putting other elements into another crystal's structure, and relaxing or resizing it with learned potentials"}, "ground_state": {"method": "r²SCAN+rVV10", "program": "dft", "energy_above_hull_meV_per_atom": 16, "magnetic_order": "none"}, "notes_on_the_results": {"notes": ["By Löwdin's projections, Sb1's p orbital along the axis of Vzz holds 0.91 electrons, and the two across it 0.56 each on average; Sb2's p orbital along the axis of Vzz holds 0.91 electrons, and the two across it 0.56 each on average. These counts move charge from anions to cations, so they compare only between sites with like neighbours, and to about 0.03 electron. In our tests such counts followed large changes of a gradient, but not always those of about 10%.", "The remaining notes are on the crystal's structure and ground state.", "Learned potentials relaxed some other structures of this formula and put them higher, and DFT didn't calculate them, so one may still be lower."]}, "run_times": {"this_property": ["r²SCAN+rVV10 single point with electric field gradients (14 atoms, 200 k-points): 11 s on 16 vCPUs (AMD EPYC).", "r²SCAN+rVV10 single point (14 atoms, 200 k-points): 11 s on 16 vCPUs (AMD EPYC).", "Together these used 5.9 vCPU-minutes."]}}